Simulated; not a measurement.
{"formula": "EuGaTeO6", "space_group": "P312", "property": "refractive index and optical absorption", "method": {"name": "r²SCAN by independent particles, moved to HSE06's gap, without excitons, local fields, phonons or spin–orbit coupling", "program": "dft", "known_error": "We have no test on magnets, and in our tests on 54 other crystals with direct gaps over 1.2 eV, it missed the refractive index measured below the gap by 3% on average."}, "notes": ["Spin–orbit coupling, which is left out, splits a partly filled f shell, and may change the gap and this spectrum markedly.", "The onsets share the error of HSE06's gap. We have no test on trivalent europium, whose empty 4f level may set the gap, and in our tests on three chalcogenides of divalent europium, whose gaps start from 4f levels, HSE06 was 1 to 1.5 eV narrower than the measured gap.", "The remaining notes are on the crystal's structure and ground state.", "r²SCAN puts Eu's filled 4f levels too high, which narrows the gap of a compound of divalent Eu or closes it, and its volume can be 5% too small. It also binds trivalent Eu too weakly, by about 0.6 eV for each Eu atom beyond its usual error, in our test against measurement.", "Beside the open 4f shell of trivalent Ce, Eu or Yb, the gap in r²SCAN usually opens at the 4f levels, and was 4 to 8 times too narrow in our tests on five oxides.", "r²SCAN can choose the wrong magnetic order, or give one to a crystal that really has none."], "caution": "Some of these results are doubtful; see the notes after them.", "values": {"refractive_index_at_long_wavelengths": 1.88, "electronic_permittivity": 3.54, "refractive_index_at_589_nm": 1.93, "refractive_index_at_589_nm_by_polarisation": {"across c": 1.93, "along c": 1.94}, "birefringence_at_long_wavelengths": 0.026, "birefringence_at_589_nm": 0.041, "abbe_number": 18, "onset_of_direct_absorption_at_1_per_μm_eV": 3.32, "onset_above_band_gap_eV": 0.06, "onset_of_direct_absorption_at_10_per_μm_eV": 3.37, "direct_absorption_at_589_nm_per_μm": 0, "efficiency_of_an_ideal_solar_cell_0.5_μm_thick_by_direct_absorption_percent": 2.1}, "structure": {"cell": {"a": 5.122, "c": 5.02}, "sites": [["Eu", "1a", 0, 0, 0], ["Ga", "1d", "1/3", "2/3", 0.5], ["Te", "1f", "2/3", "1/3", 0.5], ["O", "6l", 0.3704, 0.0081, 0.7149]], "relaxed_in": "r²SCAN", "starting_structure": "a calculated one, made by putting other elements into a structure from the Materials Project or the Crystallography Open Database and relaxing it with the learned potential PET-OMat"}, "ground_state": {"method": "r²SCAN", "program": "dft", "energy_above_hull_meV_per_atom": 0, "magnetic_order": "ferromagnetic"}, "notes_on_the_results": {"notes": ["Every transition is moved up by 2.68 eV, which makes the least direct gap 3.31 eV, as in HSE06. The band gap in HSE06 is 3.26 eV, and without phonons nothing is absorbed between the two.", "The transition across r²SCAN's least direct gap, at M, is forbidden or nearly so: its Kane energy 2|p|²/m is under 0.01 eV. No transition at that point up to 3.0 eV higher has a mean Kane energy of 1 eV. But absorption is strong just above that gap, so the transition across the least direct gap doesn't describe the edge.", "The polarisations' onsets lie close together: their spread, from where one reaches 1 per μm to where all do, is 0.02 eV.", "Up to 10 eV, the mean ε₂, smoothed by 0.1 eV, has peaks of 2.2 at 3.5 eV and 0.82 at 5.3 eV.", "The shift exceeds the gap that it corrects, so the strength of the absorption near the edge is uncertain. Where that absorption is strong, the index is uncertain too, even at long wavelengths. In a magnet one shift for all transitions is crude, and those within an ion's own shell, which colour many such crystals, are missing. Its magnetic order, with its orbitals, has less symmetry than the given structure, and so adds to any difference between polarisations. Domains, or warmth, would average that part out. If p, d or f levels of Te form a band edge, spin–orbit coupling mixes them, which can brighten a weak or forbidden transition, though not one that parity forbids. r²SCAN misplaces the f levels of Eu, so the transitions from or to them are unreliable.", "The order of its spins splits polarisations that the given structure makes alike, so the spread of the onsets is unsure, and the birefringence may owe something to that order.", "The remaining notes are on the crystal's structure and ground state.", "Its Eu has a moment of about 6 μB, which marks it as trivalent, or nearly so. The real trivalent ion has no moment in its ground state, since its orbital moment, which is left out here, cancels its spin. r²SCAN also puts its one empty majority-spin 4f level at or just above the Fermi level, which closes any real gap or makes it far too narrow.", "A distortion to a lower symmetry strains the crystal by up to 0.7% and shifts atoms by up to 0.01 Å, which is averaged out in the structure that is given."]}, "run_times": {"this_property": ["HSE06 single point with band energies (9 atoms, 4×4×4 k-mesh, bands at 7 k-points, spin-polarised): 37 s on 16 vCPUs (AMD EPYC 9R45).", "r²SCAN single point with independent-particle optics (9 atoms, 360 k-points, 180-point k-mesh for the optics, 82 bands, k·p interpolation between the k-points, spin-polarised): 44 s on 16 vCPUs (Intel Xeon).", "r²SCAN single point with independent-particle optics (9 atoms, 360 k-points, 1 k-point for the optics, 25 empty bands, spin-polarised): 99 s on 16 vCPUs (Intel Xeon).", "Together these used 48 vCPU-minutes."]}}